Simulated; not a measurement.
{"material": "Bi(0001) on SrMoO₃(110) (cubic perovskite structure)", "family": "metal films on metallic oxides", "design": {"metal": "Bi(0001)", "substrate": "SrMoO3(110)"}, "interface": "Bi(0001) on SrMoO₃(110) (cubic perovskite structure)", "metal_structure": "α-arsenic", "model": "A clean film on a clean face, at 0 K. It is strained to a common cell with at least six of its atoms to a layer, and never to a smaller one or a multiple of that, even where the two lattices match, so it usually meets the face at many different sites. The work of adhesion is the work to part them, or twice the metal's surface energy if that is less. The contact angle follows from it by the Young–Dupré equation.", "method": "r²SCAN+rVV10 with PAW at 450 eV, in the DFT code. The learned potential PET-MAD searched for the face's reconstruction and the film's placing, and DFT relaxed the lowest that it found, with the ceramic's lower half held and the film's outer layers rigid. There is no dipole correction. Each material's crystal and surface energy, and an insulator's band edges, were calculated once beforehand, and aren't among this design's timed runs.", "check_against_measurements": {"summary": "No measurement of wetting was found for these crystals, so the values are unchecked. On insulating oxides and halides, the same method's changes were 0.73 J/m² off, against 0.84 for predicting none.", "properties": {}}, "warnings": ["This face is polar, so half of its outermost plane was moved to the slab's other side. A real one may be compensated otherwise.", "There is no spin–orbit coupling, which weakens the bonds of metallic bismuth, and lowers the conduction edge of a compound of lead or bismuth."], "caution": "Some of these results are doubtful; see the notes after them.", "work_of_adhesion_J_per_m2": 0.62, "work_to_part_J_per_m2": 0.66, "work_to_part_before_sides_relax_J_per_m2": 1.0, "work_to_part_by_PET_MAD_J_per_m2": 0.3, "given_back_as_sides_relax_J_per_m2": {"film": 0.19, "ceramic": 0.15}, "contact_angle_degrees": 0, "metal_surface_energy_J_per_m2": 0.31, "ceramic_surface_energy_mean_of_both_faces_J_per_m2": 1.74, "first_layer_above_highest_ceramic_atom_angstrom": 2.06, "first_layer_to_nearest_ceramic_atom": {"Bi–O": {"least_angstrom": 2.66, "mean_angstrom": 2.97, "film_atoms": 7, "film_atoms_near_the_least": 4, "near_means_within_angstrom": 0.35}, "Bi–Mo": {"least_angstrom": 2.98, "mean_angstrom": 3.37, "film_atoms": 7, "film_atoms_near_the_least": 5, "near_means_within_angstrom": 0.35}, "Bi–Sr": {"least_angstrom": 3.46, "mean_angstrom": 3.78, "film_atoms": 7, "film_atoms_near_the_least": 4, "near_means_within_angstrom": 0.35}}, "in_the_top_angstrom_of_a_cell_of_the_bare_face": "1 O", "area_angstrom2": 133.1, "film_principal_strains": [0.0621, 0.0117], "angle_as_laid_between_film_shortest_in_plane_bond_and_face_shortest_repeat_degrees": 31.2, "k_mesh": [3, 2, 1], "crystals": ["SrMoO₃ is indexed in Pm-3m, with a = 3.961 Å, as DFT relaxed it. It started from the Materials Project's entry mp-18747, which PET-MAD relaxed first.", "Bi is indexed in R-3m, with a = 4.521 Å, c = 12.034 Å, as DFT relaxed it. It started from the Crystallography Open Database's entry 9009658, which PET-MAD relaxed first."], "structure_relaxed_by_PET_MAD": {"cell_angstrom": [[0.0, -7.922, 0.0], [16.805, -3.961, 0.0], [0.0, 0.0, 30.392]], "elements": ["O", "O", "O", "O", "O", "O", "Mo", "Mo", "Mo", "Mo", "Mo", "Mo", "O", "O", "O", "O", "O", "O", "Sr", "Sr", "Sr", "Sr", "Sr", "Sr", "O", "O", "O", "O", "O", "O", "O", "O", "O", "O", "O", "O", "Mo", "Mo", "Mo", "Mo", "Mo", "Mo", "O", "O", "O", "O", "O", "O", "Sr", "Sr", "Sr", "Sr", "Sr", "Sr", "O", "O", "O", "O", "O", "O", "O", "O", "O", "O", "O", "O", "Sr", "Sr", "Sr", "Sr", "Sr", "Sr", "Mo", "Mo", "Mo", "Mo", "Mo", "Mo", "O", "O", "O", "O", "O", "O", "O", "O", "O", "O", "O", "O", "Bi", "Bi", "Bi", "Bi", "Bi", "Bi", "Bi", "Bi", "Bi", "Bi", "Bi", "Bi", "Bi", "Bi", "Bi", "Bi", "Bi", "Bi", "Bi", "Bi", "Bi", "Bi", "Bi", "Bi", "Bi", "Bi", "Bi", "Bi", "Bi", "Bi", "Bi", "Bi", "Bi", "Bi", "Bi", "Bi", "Bi", "Bi", "Bi", "Bi", "Bi", "Bi"], "positions_angstrom": [[7.228, -7.921, 5.5], [1.627, -7.921, 5.5], [7.228, -3.96, 5.5], [1.627, -3.96, 5.5], [12.83, -7.921, 5.5], [12.83, -3.96, 5.5], [11.359, -7.919, 6.559], [5.758, -7.919, 6.559], [11.359, -3.958, 6.559], [5.758, -3.958, 6.559], [0.156, -3.958, 6.559], [0.156, -7.919, 6.559], [11.18, -5.941, 6.553], [5.579, -5.941, 6.553], [11.18, -9.902, 6.553], [5.579, -1.98, 6.553], [16.782, -5.941, 6.553], [16.782, -9.902, 6.553], [8.486, -5.94, 6.534], [2.884, -5.94, 6.534], [8.486, -9.901, 6.534], [2.884, -1.979, 6.534], [14.088, -5.94, 6.534], [14.088, -9.901, 6.534], [6.764, -7.923, 8.249], [1.163, -7.923, 8.249], [6.764, -3.962, 8.249], [1.163, -3.962, 8.249], [12.366, -7.923, 8.249], [12.366, -3.962, 8.249], [9.649, -7.921, 7.737], [4.048, -7.921, 7.737], [9.649, -3.96, 7.737], [4.048, -3.96, 7.737], [15.251, -7.921, 7.737], [15.251, -3.96, 7.737], [8.402, -7.922, 9.346], [2.801, -7.922, 9.346], [8.402, -3.961, 9.346], [2.801, -3.961, 9.346], [14.004, -7.922, 9.346], [14.004, -3.961, 9.346], [8.402, -5.942, 9.346], [2.801, -5.942, 9.346], [8.402, -1.981, 9.346], [2.801, -1.981, 9.346], [14.004, -5.942, 9.346], [14.004, -9.902, 9.346], [11.203, -5.942, 9.346], [5.602, -5.942, 9.346], [11.203, -9.902, 9.346], [5.602, -1.981, 9.346], [0.0, -1.98, 9.346], [0.0, -5.942, 9.346], [10.061, -7.943, 10.466], [4.487, -7.93, 10.407], [10.055, -3.954, 10.425], [4.452, -3.954, 10.46], [15.657, -7.938, 10.472], [15.676, -3.952, 10.41], [7.181, -7.911, 10.951], [1.572, -7.914, 10.968], [7.157, -3.953, 10.967], [1.568, -3.961, 10.974], [12.78, -7.921, 10.952], [12.754, -3.956, 10.954], [8.297, -5.929, 12.282], [2.692, -5.909, 12.241], [8.326, -1.969, 12.175], [2.644, -1.981, 12.3], [13.849, -5.939, 12.298], [13.939, -9.893, 12.168], [11.123, -7.94, 12.135], [5.465, -7.923, 12.068], [11.066, -3.966, 12.128], [5.474, -3.96, 12.149], [16.689, -7.93, 12.155], [16.655, -3.971, 12.121], [11.194, -5.936, 12.062], [5.582, -5.944, 12.059], [11.202, -9.914, 12.095], [5.605, -1.958, 12.102], [-0.008, -1.967, 12.079], [-0.03, -5.959, 12.109], [9.62, -7.866, 13.136], [3.932, -7.872, 13.051], [9.468, -3.93, 13.051], [3.952, -3.927, 13.138], [15.216, -7.862, 13.178], [15.017, -3.948, 13.012], [16.383, -12.26, 15.275], [12.875, -8.28, 15.056], [11.399, -12.223, 15.159], [20.637, -12.609, 15.617], [18.014, -16.252, 15.204], [25.026, -12.453, 15.43], [23.093, -16.307, 15.236], [18.266, -13.813, 17.118], [15.545, -9.582, 16.483], [13.781, -13.584, 16.482], [22.971, -13.869, 17.15], [20.582, -9.734, 16.618], [10.781, -9.652, 16.762], [25.616, -17.567, 16.517], [15.763, -15.024, 19.268], [13.362, -11.063, 19.268], [10.961, -7.102, 19.268], [20.564, -15.024, 19.268], [18.163, -11.063, 19.268], [25.366, -15.024, 19.268], [22.965, -11.063, 19.268], [15.763, -12.383, 20.881], [13.362, -8.422, 20.881], [10.961, -12.383, 20.881], [20.564, -12.383, 20.881], [18.163, -16.344, 20.881], [25.366, -12.383, 20.881], [22.965, -16.344, 20.881], [18.163, -13.704, 23.279], [15.763, -9.743, 23.279], [13.362, -13.704, 23.279], [22.965, -13.704, 23.279], [20.564, -9.743, 23.279], [10.961, -9.743, 23.279], [25.366, -17.664, 23.279], [15.763, -15.024, 24.892], [13.362, -11.063, 24.892], [10.961, -7.102, 24.892], [20.564, -15.024, 24.892], [18.163, -11.063, 24.892], [25.366, -15.024, 24.892], [22.965, -11.063, 24.892]]}, "structure_relaxed_by_DFT": {"cell_angstrom": [[0.0, -7.922, 0.0], [16.805, -3.961, 0.0], [0.0, 0.0, 30.392]], "elements": ["O", "O", "O", "O", "O", "O", "Mo", "Mo", "Mo", "Mo", "Mo", "Mo", "O", "O", "O", "O", "O", "O", "Sr", "Sr", "Sr", "Sr", "Sr", "Sr", "O", "O", "O", "O", "O", "O", "O", "O", "O", "O", "O", "O", "Mo", "Mo", "Mo", "Mo", "Mo", "Mo", "O", "O", "O", "O", "O", "O", "Sr", "Sr", "Sr", "Sr", "Sr", "Sr", "O", "O", "O", "O", "O", "O", "O", "O", "O", "O", "O", "O", "Sr", "Sr", "Sr", "Sr", "Sr", "Sr", "Mo", "Mo", "Mo", "Mo", "Mo", "Mo", "O", "O", "O", "O", "O", "O", "O", "O", "O", "O", "O", "O", "Bi", "Bi", "Bi", "Bi", "Bi", "Bi", "Bi", "Bi", "Bi", "Bi", "Bi", "Bi", "Bi", "Bi", "Bi", "Bi", "Bi", "Bi", "Bi", "Bi", "Bi", "Bi", "Bi", "Bi", "Bi", "Bi", "Bi", "Bi", "Bi", "Bi", "Bi", "Bi", "Bi", "Bi", "Bi", "Bi", "Bi", "Bi", "Bi", "Bi", "Bi", "Bi"], "positions_angstrom": [[7.228, -7.921, 5.5], [1.627, -7.921, 5.5], [7.228, -3.96, 5.5], [1.627, -3.96, 5.5], [12.83, -7.921, 5.5], [12.83, -3.96, 5.5], [11.359, -7.919, 6.559], [5.758, -7.919, 6.559], [11.359, -3.958, 6.559], [5.758, -3.958, 6.559], [0.156, -3.958, 6.559], [0.156, -7.919, 6.559], [11.18, -5.941, 6.553], [5.579, -5.941, 6.553], [11.18, -9.902, 6.553], [5.579, -1.98, 6.553], [16.782, -5.941, 6.553], [16.782, -9.902, 6.553], [8.486, -5.94, 6.534], [2.884, -5.94, 6.534], [8.486, -9.901, 6.534], [2.884, -1.979, 6.534], [14.088, -5.94, 6.534], [14.088, -9.901, 6.534], [6.764, -7.923, 8.249], [1.163, -7.923, 8.249], [6.764, -3.962, 8.249], [1.163, -3.962, 8.249], [12.366, -7.923, 8.249], [12.366, -3.962, 8.249], [9.649, -7.921, 7.737], [4.048, -7.921, 7.737], [9.649, -3.96, 7.737], [4.048, -3.96, 7.737], [15.251, -7.921, 7.737], [15.251, -3.96, 7.737], [8.402, -7.922, 9.346], [2.801, -7.922, 9.346], [8.402, -3.961, 9.346], [2.801, -3.961, 9.346], [14.004, -7.922, 9.346], [14.004, -3.961, 9.346], [8.402, -5.942, 9.346], [2.801, -5.942, 9.346], [8.402, -1.981, 9.346], [2.801, -1.981, 9.346], [14.004, -5.942, 9.346], [14.004, -9.902, 9.346], [11.203, -5.942, 9.346], [5.602, -5.942, 9.346], [11.203, -9.902, 9.346], [5.602, -1.981, 9.346], [0.0, -1.98, 9.346], [0.0, -5.942, 9.346], [10.043, -7.932, 10.45], [4.491, -7.927, 10.392], [10.047, -3.953, 10.395], [4.433, -3.952, 10.443], [15.638, -7.928, 10.459], [15.672, -3.957, 10.375], [7.18, -7.931, 10.93], [1.58, -7.933, 10.969], [7.164, -3.956, 10.961], [1.569, -3.966, 10.964], [12.776, -7.926, 10.948], [12.764, -3.965, 10.959], [8.344, -5.952, 12.229], [2.732, -5.928, 12.206], [8.382, -1.968, 12.142], [2.726, -1.992, 12.245], [13.907, -5.961, 12.264], [13.96, -9.89, 12.166], [11.184, -7.943, 12.146], [5.535, -7.936, 12.064], [11.123, -3.979, 12.139], [5.531, -3.976, 12.157], [16.742, -7.946, 12.146], [16.709, -3.989, 12.112], [11.264, -5.938, 12.05], [5.662, -5.951, 12.041], [11.264, -9.919, 12.082], [5.654, -1.973, 12.108], [0.054, -1.979, 12.068], [0.042, -5.97, 12.067], [9.634, -7.883, 13.065], [3.972, -7.865, 12.988], [9.467, -3.944, 12.932], [3.938, -3.953, 13.04], [15.222, -7.9, 13.1], [15.023, -3.947, 12.88], [16.544, -12.192, 15.132], [12.809, -8.203, 14.965], [11.463, -12.161, 15.087], [20.526, -12.617, 15.517], [18.029, -16.269, 15.115], [24.769, -12.289, 15.201], [23.082, -16.288, 15.124], [18.225, -13.845, 17.034], [15.571, -9.593, 16.416], [13.872, -13.527, 16.317], [22.896, -13.832, 16.996], [20.564, -9.729, 16.547], [10.58, -9.534, 16.532], [25.583, -17.501, 16.415], [15.75, -15.036, 18.988], [13.35, -11.075, 18.988], [10.949, -7.114, 18.988], [20.552, -15.036, 18.988], [18.151, -11.075, 18.988], [25.353, -15.036, 18.988], [22.952, -11.075, 18.988], [15.75, -12.395, 20.601], [13.35, -8.434, 20.601], [10.949, -12.395, 20.601], [20.552, -12.395, 20.601], [18.151, -16.356, 20.601], [25.353, -12.395, 20.601], [22.952, -16.356, 20.601], [18.151, -13.716, 22.999], [15.75, -9.755, 22.999], [13.35, -13.716, 22.999], [22.952, -13.716, 22.999], [20.552, -9.755, 22.999], [10.949, -9.755, 22.999], [25.353, -17.677, 22.999], [15.75, -15.036, 24.612], [13.35, -11.075, 24.612], [10.949, -7.114, 24.612], [20.552, -15.036, 24.612], [18.151, -11.075, 24.612], [25.353, -15.036, 24.612], [22.952, -11.075, 24.612]]}, "work_of_adhesion_is_capped": "The calculated work to part is larger than the metal's own work of cohesion, so the work of adhesion is the latter. The work to part is the interface's, and a margin of under about 0.1 J/m² doesn't settle which would break first.", "notes_on_the_results": {"known_limit": "The work to part is the strained film's, while the metal's surface energy is the unstrained one. The contact angle, the cap on the work of adhesion and any interface energy therefore mix the two, and may be biased where the strain changes the film's area by over 5%, as it does in this cell. The size of that bias wasn't calculated. There is no Hubbard U, and no spin unless the metal is a magnet, so the oxide's metal ions at the cut face may be poorly described. "}, "run_times": ["search of a film's placings with PET-MAD (132 atoms): 124 s on 16 vCPUs (AMD EPYC).", "r²SCAN+rVV10 relaxation of a slab, 5 runs (42 to 132 atoms): 35 to 823 s each on 16 vCPUs (AMD EPYC, Intel Xeon)."]}